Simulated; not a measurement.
{"formula": "Cs2GeSe4", "space_group": "C2/m", "property": "band gap", "method": {"name": "HSE06, without phonons or spin–orbit coupling, but for the values that name the coupling", "program": "dft", "known_error": "In our tests on 150 semiconductors to which it gave 1 to 4 eV, HSE06 missed the measured gap by 0.3 eV on average, and was up to about 1 eV too narrow in ionic ones."}, "notes": ["HSE06's band edges were sought on its k-mesh, at points where the ground state's bands lie at or near their edges, and where its own levels pointed to a narrower gap. So a place that symmetry doesn't fix is usually taken from those bands, and is only rough.", "Coordinates of k are in the reciprocal axes of the conventional cell."], "caution": "The crystal's structure or ground state is in some doubt; see the notes after the results.", "structure": {"cell": {"a": 15.293, "b": 7.615, "c": 10.082, "beta": 121.8}, "sites": [["Cs", "4i", 0.0897, 0, 0.3555], ["Cs", "4i", 0.3407, 0, 0.2157], ["Ge", "4i", 0.3415, 0, 0.7966], ["Se", "4i", 0.182, 0, 0.7689], ["Se", "4i", 0.3736, 0, 0.5995], ["Se", "8j", 0.0863, 0.2489, 0.0319]], "relaxed_in": "r²SCAN+rVV10", "starting_structure": "a calculated one from the Materials Project"}, "values": {"band_gap_eV": 2.58, "gap_type": "indirect", "valence_top_at": "zone-boundary point k = (1, 0, 0)", "conduction_bottom_at": "Γ", "least_direct_gap_eV": 2.66, "least_direct_gap_at": "near k = (0.67, 0, −0.67)", "band_gap_with_spin_orbit_eV": 2.54}, "ground_state": {"method": "r²SCAN+rVV10", "program": "dft", "energy_above_hull_meV_per_atom": 0, "band_gap_eV": 2.0, "magnetic_order": "none"}, "notes_on_the_results": {"notes": ["The gap with spin–orbit coupling is HSE06's, less the 0.04 eV that the coupling takes from the gap in r²SCAN on this structure.", "The remaining notes are on the crystal's structure and ground state.", "Learned potentials relaxed some other structures of this formula and put them higher, and DFT didn't calculate them, so one may still be lower."]}, "run_times": {"this_property": ["HSE06 single point with band energies (14 atoms, 3×3×3 k-mesh, bands at 7 k-points): 39 s on 16 vCPUs (AMD EPYC).", "r²SCAN single point (14 atoms, 24 k-points): 13 s on 4 vCPUs (AMD EPYC).", "r²SCAN single point (14 atoms, 96 k-points): 8 s on 16 vCPUs (AMD EPYC).", "r²SCAN single point with band energies, 3 runs (14 atoms, 24 k-points): from 12 s (bands at 40 k-points) to 14 s (bands at 60 k-points) on 16 vCPUs (AMD EPYC), summing to 39 s.", "r²SCAN single point with band energies (14 atoms, 24 k-points, bands at 10 k-points): 17 s on 4 vCPUs (AMD EPYC).", "r²SCAN+SOC single point with band energies (14 atoms, 24 k-points, with a search for the band edges over many further k-points): 36 s on 16 vCPUs (AMD EPYC).", "Together these used 35 vCPU-minutes.", "Of these, the runs added for a study of the band edges with spin–orbit coupling (methods run: r²SCAN, r²SCAN+SOC) used 24 vCPU-minutes.", "A calculation may also rest on runs that weren't added for it."]}}